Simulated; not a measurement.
{"formula": "LaYPt10", "space_group": "Pmmm", "property": "orbital make-up of the electronic states", "method": {"name": "r²SCAN, with Löwdin's projections of the states", "program": "our DFT code", "known_error": "In our tests on 61 crystals, our DFT code and VASP agreed within 0.05 eV on a centre and 1 point on a share nine times in ten, but another choice of orbitals often changes a share by 10 to 60% of itself, and typically moves a centre by 0.1 eV, or by 0.3 for an early metal's d and 0.7 for a metal's p."}, "notes": ["Our DFT code projects the states on free atoms' orbitals, made orthogonal by Löwdin's method, and our own script averages over energy, so counts and shares are approximate.", "A shell's centre is the mean energy of the middle 80% of its filled states, over all its element's atoms, and its marks are the means around their 10% and 90% points. Its count includes its share of the bonds, so a formally empty shell has one too.", "Energies are from the Fermi level, and states are counted down to −12 eV, or −17 for La 5d and Y 4d. A shell may have gaps between its marks, so its centre is a mean and needn't be a level. Weight in a distant band can pull a mark far out, and the centre too.", "Densities of states are of both spins, and are converged to about 5%, except beside narrow peaks and in dips. Those at the Fermi level are averaged over about 0.1 eV, so beside a steep edge they take in its tail.", "The rest of the states lies in shells that aren't named, such as most elements' outer s, or in no orbital, as between the atoms. Most metals' empty p shells aren't projected on, so their neighbours' counts and shares take in part of that weight.", "The d shells of La and Y are wide enough to take in part of the neighbours' states, so their weight in the filled states and at the Fermi level can be too high.", "The f shell of La is empty in the free atom, so its count is mixed in from other states, and its weight in the filled states and at the Fermi level depends much on the projection.", "These states are calculated without spin–orbit coupling, which would split Pt 5d."], "structure": {"cell": {"a": 4.419, "b": 5.362, "c": 9.296}, "sites": [["La", "1a", 0, 0, 0], ["Y", "1g", 0, 0.5, 0.5], ["Pt", "1d", 0.5, 0, 0.5], ["Pt", "1f", 0.5, 0.5, 0], ["Pt", "2q", 0, 0, 0.3374], ["Pt", "2r", 0, 0.5, 0.1715], ["Pt", "4v", 0.5, 0.2512, 0.253]], "relaxed_in": "r²SCAN", "starting_structure": "a calculated one from the Alexandria database"}, "values": {"filled_shells": {"La 5d": {"electrons_per_atom": 2.0, "centre_eV": -3.4, "lower_mark_eV": -6.3, "upper_mark_eV": -1.0}, "La 4f": {"electrons_per_atom": 0.2, "centre_eV": -2.22, "lower_mark_eV": -5.0, "upper_mark_eV": -0.5}, "Y 4d": {"electrons_per_atom": 1.8, "centre_eV": -3.3, "lower_mark_eV": -6.2, "upper_mark_eV": -0.9}, "Pt 5d": {"electrons_per_atom": 8.9, "centre_eV": -3.42, "lower_mark_eV": -5.9, "upper_mark_eV": -1.1}}, "states_at_the_fermi_level_per_eV_per_atom": 0.64, "mean_states_per_eV_per_atom_in_ranges_from_the_fermi_level": {"−1.5 to 0 eV": 0.92, "−0.3 to 0 eV": 0.63, "0 to 0.3 eV": 0.68, "0 to 1.5 eV": 0.46}, "shares_at_the_fermi_level_percent": {"Pt 5d": 78, "Y 4d": 3, "La 5d": 3, "La 4f": 1, "the rest": 15}, "states_at_the_fermi_level_per_eV_per_atom_of_its_element": {"La 5d": 0.21, "La 4f": 0.054, "Y 4d": 0.24, "Pt 5d": 0.6}}, "ground_state": {"method": "r²SCAN", "program": "our DFT code", "energy_above_hull_meV_per_atom": 1, "magnetic_order": "none"}, "notes_on_the_results": {"notes": ["Within 1.5 eV of the Fermi level the density of states, per eV and atom and averaged over about 0.1 eV, is highest (1.77) at the lower end of that range. Within 1.5 eV of the Fermi level it is lowest (0.25) at +0.85 eV."]}, "run_times": {"this_property": ["Our DFT code, r²SCAN single point with density of states (12 atoms, 224 k-points, 1,260-point k-mesh for the density of states): 27 s on 16 vCPUs (AMD EPYC)."]}}